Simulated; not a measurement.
{"formula": "Sn15Os3O14", "space_group": "Cm", "property": "spin–orbit splittings at the band edges", "method": {"name": "r²SCAN with spin–orbit coupling", "program": "dft", "known_error": "In our tests on 11 semiconductors with no atom heavier than tellurium, r²SCAN's split-off energies were typically 5% under the measured ones (in Carrier and Wei, arXiv:cond-mat/0403409), while its gaps are usually too narrow, and its spin splittings have had only one test against measurement (Sakano et al., arXiv:1205.3005)."}, "notes": ["The bands, and so the gap, were made self-consistent with spin–orbit coupling, with no atom moved.", "Coordinates of k are in the reciprocal axes of the conventional cell.", "The remaining notes are on the crystal's structure and ground state.", "The gap in r²SCAN is typically 20 to 30% too narrow, by our tests."], "structure": {"cell": {"a": 12.456, "b": 7.128, "c": 13.013, "beta": 108.46}, "sites": [["Sn", "2a", 0, 0, 0], ["Sn", "2a", 0.0428, 0, 0.7043], ["Sn", "2a", 0.2351, 0, 0.2368], ["Sn", "2a", 0.4595, 0, 0.9481], ["Sn", "2a", 0.5696, 0, 0.7433], ["Sn", "2a", 0.6514, 0, 0.4674], ["Sn", "2a", 0.7065, 0, 0.2067], ["Sn", "4b", 0.225, 0.2402, 0.9637], ["Sn", "4b", 0.3026, 0.2579, 0.6997], ["Sn", "4b", 0.3915, 0.2595, 0.4726], ["Sn", "4b", 0.4657, 0.2371, 0.2146], ["Os", "2a", 0.2539, 0, 0.8194], ["Os", "2a", 0.4403, 0, 0.3577], ["Os", "2a", 0.845, 0, 0.0913], ["O", "2a", 0.1804, 0, 0.0689], ["O", "2a", 0.5144, 0, 0.1155], ["O", "2a", 0.6785, 0, 0.6517], ["O", "2a", 0.7799, 0, 0.3778], ["O", "2a", 0.8994, 0, 0.7551], ["O", "2a", 0.9783, 0, 0.5366], ["O", "4b", 0.0462, 0.2529, 0.9432], ["O", "4b", 0.1416, 0.2325, 0.2395], ["O", "4b", 0.2573, 0.2775, 0.533], ["O", "4b", 0.465, 0.214, 0.6581]], "relaxed_in": "r²SCAN", "starting_structure": "a measured one from the Crystallography Open Database"}, "values": {"r²SCAN_gap_without_the_coupling_eV": 1.97, "r²SCAN_gap_with_the_coupling_eV": 1.95, "valence_top_at": "near k = (0, 0.56, 0)", "conduction_bottom_at": "near k = (0, 0.03, 0)", "valence_spin_splitting_meV": 20, "conduction_spin_splitting_meV": 11, "conduction_spin_splitting_coefficient_α_eV_Å": 0.23}, "ground_state": {"method": "r²SCAN", "program": "dft", "energy_above_hull_meV_per_atom": 0, "magnetic_order": "none"}, "notes_on_the_results": {"notes": ["Without the coupling, neither edge is a threefold level that lies clear of the other bands, so no split-off energy is given.", "Spins at the valence edge: the band's two branches lie 20 meV apart, with their spins roughly along [1 0 1]. The edge is a valley away from the k-points at which time reversal makes them meet, so it has no linear coefficient. Of such points the band comes nearest to the edge at the zone-boundary point k = (0.5, 0.5, 0), 32 meV lower, near which its branches part by 2αk, with α of 0.15 eV Å roughly along [1 2 2], 0.07 roughly along [2 −3 1], and next to nothing at right angles to both.", "Spins at the conduction edge: the band's two branches lie 11 meV apart. The edge lies 0.025 Å⁻¹ from Γ, where time reversal makes them meet, and 2.0 meV lower than the band there. Near Γ they part by 2αk, with a linear coefficient α of 0.23 eV Å along [0 1 0], 0.15 roughly along [3 0 −1], and next to nothing at right angles to both. The spins mix Rashba's pattern with Dresselhaus's. Their component along any one axis makes up at most 70% of their squared length, with each direction of k weighted by its splitting squared. Rashba's pattern makes up 31% of the spins' squared length, with the same weights."]}, "run_times": {"this_property": ["r²SCAN+SOC single point with band energies (32 atoms, 24 k-points, with a search for the band edges over many further k-points): 3.9 min on 16 vCPUs (AMD EPYC)."]}}